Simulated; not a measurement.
{"formula": "GdRu2SiC", "space_group": "Cmcm", "property": "magnetic ground state among collinear orders", "method": {"name": "r²SCAN", "program": "dft", "known_error": "On compounds whose moments are Gd's in our tests, it told rightly whether a magnet has a net moment or is an antiferromagnet in 74 of 88, and gave a net moment to 14 of the 68 antiferromagnets. Its competing phases and elements may have used one too. Put on one zero, their energies agreed within 0.13 meV per atom in nine of ten, but about one magnetic run in fifty ended in another state."}, "notes": ["The moments are spins alone, and a site's is that within a sphere whose radius is about 0.4 of its atom's shortest bond.", "r²SCAN can choose the wrong magnetic order in a metal."], "caution": "Some of these results are doubtful; see the notes after them.", "values": {"magnetic_order": "antiferromagnetic", "kind_of_order_is_decided_in_this_method": true, "net_moment_μB_per_formula_unit": 0.0, "site_moments_μB": {"Gd": [6.99, -6.99]}, "list_of_orders": [{"order": "the ground state's order (spins opposed in none of the Gd–Gd pairs at 3.73 Å, all at 3.83 Å and half at 5.85 Å)", "energy_meV_per_magnetic_atom": -5.0}, {"order": "spins opposed in all of the Gd–Gd pairs at 3.73 Å, none at 3.83 Å and none at 5.85 Å", "energy_meV_per_magnetic_atom": -3.9}, {"order": "spins opposed in all of the Gd–Gd pairs at 3.73 Å, none at 3.83 Å and all at 5.85 Å", "energy_meV_per_magnetic_atom": -3.9}, {"order": "spins opposed in half of the Gd–Gd pairs at 3.73 Å, none at 3.83 Å and all at 5.85 Å", "energy_meV_per_magnetic_atom": -3.2}, {"order": "parallel spins", "energy_meV_per_magnetic_atom": 0}]}, "structure": {"cell": {"a": 3.835, "b": 11.052, "c": 7.133}, "sites": [["Gd", "4c", 0, 0.4509, 0.25], ["Ru", "8f", 0, 0.1642, 0.0574], ["Si", "4c", 0, 0.7297, 0.25], ["C", "4a", 0, 0, 0]], "relaxed_in": "r²SCAN", "starting_structure": "a measured one from the Crystallography Open Database"}, "ground_state": {"method": "r²SCAN", "program": "dft", "energy_above_hull_meV_per_atom": 0}, "notes_on_the_results": {"notes": ["By their coarse meshes of k-points, the list's energies can be several meV off.", "Spins are parallel out to 3.73 Å, and opposed in all of the Gd–Gd pairs at 3.83 Å and in all at 5.35 Å. The spins form alternating (110) layers, 3.6 Å apart.", "This is the lowest state found from nine collinear starts. The list's distances and energies, per Gd, are from rougher runs with fewer k-points, on the structure relaxed from parallel spins. With the full k-points, and relaxed only where that promised a gain, this state lies 5.0 meV per Gd below parallel spins. Relaxing this order promised next to no gain, so its structure is the one to which the parallel start relaxed. The list leaves out further states, from −3.1 up."]}}